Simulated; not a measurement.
{"series": "on β-Si₃N₄(0001) with 6.0 NH₂ and 6.0 NH per nm²: SiH₂Cl₂ loses one Cl after another, the first as it arrives from the gas", "what_changes": "the number of ligands already lost", "about": "These values are gathered from the members' own records, and the series may have further members that aren't given here. A pair of members is compared in the methods that have both. The methods disagree on it if two put it in opposite orders, each by more than any stated margin, and it's otherwise too close to tell if one is within that margin. Signs are counted likewise. A percentage is null where the mean size is within the margin. Agreement between methods doesn't show that they're right.", "quantities": [{"quantity": "the barrier from the lowest earlier minimum on the surface to the saddle, in eV", "methods_and_checks": ["Plane-wave PAW DFT on slabs in the DFT code, with no zero-point terms. A learned potential proposed the structures, r²SCAN+rVV10 converged them, and any other method is a single point on those. This sort of step missed our check against measurements. Against 4 measured apparent activation energies, of silanes with silica's OH and of water with Al–CH₃, with zero-point terms added, r²SCAN+rVV10 was off by 0.27 eV on average (31% of their mean size), and too low in 2. On the same structures the error was 0.26 eV (30%) in HSE06-D3(BJ), 0.28 eV (33%) in rev-vdW-DF2, 0.48 eV (56%) in RPBE. Of 5 differences over 0.3 eV between those cases, r²SCAN+rVV10 had the right sign in 3, and was off by 0.45 eV (55%) on average. One reference was measured in supercritical CO₂, and one is our slope through two measured rates. No barrier of a metal precursor, or on a nitride, was checked. As a rough test of energies, one molecule's ligand exchanges in r²SCAN+rVV10 released this share of a whole cycle's measured heat, which includes the film's condensation: 72% for Al₂O₃. RPBE has no dispersion term, so can put a state that dispersion binds, as it does a large adsorbed molecule, far too high. The methods' agreement is therefore also counted without it. A value “on a cluster” is a hybrid's on the slab, corrected to the named method on a cluster that is cut from it, and so isn't independent of that hybrid's."], "members": [{"member": "0", "note": "Its own record lists a doubt. Its saddle is very loose, or another motion's.", "r²SCAN+rVV10": 0.35, "CCSD(T) on a cluster": 0.37, "HSE06-D3(BJ)": 0.36, "rev-vdW-DF2": 0.32, "RPBE": 0.64, "ωB97M-V": 0.39}, {"member": "1", "note": "Its own record lists a doubt. Its step draws two distant sites together, and its energies may be far lower at a closer pair. Its largest rise ends at a product far above its lowest.", "r²SCAN+rVV10": 1.74, "CCSD(T) on a cluster": 1.82, "HSE06-D3(BJ)": 1.76, "rev-vdW-DF2": 1.66, "RPBE": 1.59, "ωB97M-V": 1.76}], "agreement": {"margin": 0.03, "all methods but CCSD(T) on a cluster and RPBE": {"on_each_member's_sign": {"agree": 2, "disagree": 0}, "on_each_pair's_order": {"agree": 1, "disagree": 0}}, "all methods": {"on_each_member's_sign": {"agree": 2, "disagree": 0}, "on_each_pair's_order": {"agree": 1, "disagree": 0}}, "HSE06-D3(BJ) against r²SCAN+rVV10": {"on_each_member's_sign": {"agree": 2, "disagree": 0}, "on_each_pair's_order": {"agree": 1, "disagree": 0}, "mean_difference": 0.015, "mean_absolute_difference_as_percent_of_the_mean_size": 1.4, "mean_absolute_difference_in_changes_between_members_as_percent_of_their_mean_size": 0.7}, "rev-vdW-DF2 against r²SCAN+rVV10": {"on_each_member's_sign": {"agree": 2, "disagree": 0}, "on_each_pair's_order": {"agree": 1, "disagree": 0}, "mean_difference": -0.055, "mean_absolute_difference_as_percent_of_the_mean_size": 5.3, "mean_absolute_difference_in_changes_between_members_as_percent_of_their_mean_size": 3.6}, "ωB97M-V against r²SCAN+rVV10": {"on_each_member's_sign": {"agree": 2, "disagree": 0}, "on_each_pair's_order": {"agree": 1, "disagree": 0}, "mean_difference": 0.03, "mean_absolute_difference_as_percent_of_the_mean_size": 2.9, "mean_absolute_difference_in_changes_between_members_as_percent_of_their_mean_size": 1.4}, "CCSD(T) on a cluster against r²SCAN+rVV10": {"on_each_member's_sign": {"agree": 2, "disagree": 0}, "on_each_pair's_order": {"agree": 1, "disagree": 0}, "mean_difference": 0.05, "mean_absolute_difference_as_percent_of_the_mean_size": 4.8, "mean_absolute_difference_in_changes_between_members_as_percent_of_their_mean_size": 4.3}, "RPBE against r²SCAN+rVV10": {"on_each_member's_sign": {"agree": 2, "disagree": 0}, "on_each_pair's_order": {"agree": 1, "disagree": 0}, "mean_difference": 0.07, "mean_absolute_difference_as_percent_of_the_mean_size": 21.1, "mean_absolute_difference_in_changes_between_members_as_percent_of_their_mean_size": 31.7}}}, {"quantity": "the largest rise on the whole way from the reactants to the products, any desorption included, in eV", "methods_and_checks": ["Plane-wave PAW DFT on slabs in the DFT code, with no zero-point terms. A learned potential proposed the structures, r²SCAN+rVV10 converged them, and any other method is a single point on those. This sort of step missed our check against measurements. Against 4 measured apparent activation energies, of silanes with silica's OH and of water with Al–CH₃, with zero-point terms added, r²SCAN+rVV10 was off by 0.27 eV on average (31% of their mean size), and too low in 2. On the same structures the error was 0.26 eV (30%) in HSE06-D3(BJ), 0.28 eV (33%) in rev-vdW-DF2, 0.48 eV (56%) in RPBE. Of 5 differences over 0.3 eV between those cases, r²SCAN+rVV10 had the right sign in 3, and was off by 0.45 eV (55%) on average. One reference was measured in supercritical CO₂, and one is our slope through two measured rates. No barrier of a metal precursor, or on a nitride, was checked. As a rough test of energies, one molecule's ligand exchanges in r²SCAN+rVV10 released this share of a whole cycle's measured heat, which includes the film's condensation: 72% for Al₂O₃. RPBE has no dispersion term, so can put a state that dispersion binds, as it does a large adsorbed molecule, far too high. The methods' agreement is therefore also counted without it. A value “on a cluster” is a hybrid's on the slab, corrected to the named method on a cluster that is cut from it, and so isn't independent of that hybrid's."], "members": [{"member": "0", "note": "Its own record lists a doubt.", "r²SCAN+rVV10": 0.72, "CCSD(T) on a cluster": 0.56, "HSE06-D3(BJ)": 0.72, "rev-vdW-DF2": 0.59, "RPBE": 0.86, "ωB97M-V": 0.63}, {"member": "1", "note": "Its own record lists a doubt. Its step draws two distant sites together, and its energies may be far lower at a closer pair. Its largest rise ends at a product far above its lowest.", "r²SCAN+rVV10": 1.93, "CCSD(T) on a cluster": 1.85, "HSE06-D3(BJ)": 1.93, "rev-vdW-DF2": 1.82, "RPBE": 1.6, "ωB97M-V": 1.86}], "agreement": {"margin": 0.03, "all methods but CCSD(T) on a cluster and RPBE": {"on_each_member's_sign": {"agree": 2, "disagree": 0}, "on_each_pair's_order": {"agree": 1, "disagree": 0}}, "all methods": {"on_each_member's_sign": {"agree": 2, "disagree": 0}, "on_each_pair's_order": {"agree": 1, "disagree": 0}}, "HSE06-D3(BJ) against r²SCAN+rVV10": {"on_each_member's_sign": {"agree": 2, "disagree": 0}, "on_each_pair's_order": {"agree": 1, "disagree": 0}, "mean_difference": 0.0, "mean_absolute_difference_as_percent_of_the_mean_size": 0.0, "mean_absolute_difference_in_changes_between_members_as_percent_of_their_mean_size": 0.0}, "rev-vdW-DF2 against r²SCAN+rVV10": {"on_each_member's_sign": {"agree": 2, "disagree": 0}, "on_each_pair's_order": {"agree": 1, "disagree": 0}, "mean_difference": -0.12, "mean_absolute_difference_as_percent_of_the_mean_size": 9.1, "mean_absolute_difference_in_changes_between_members_as_percent_of_their_mean_size": 1.7}, "ωB97M-V against r²SCAN+rVV10": {"on_each_member's_sign": {"agree": 2, "disagree": 0}, "on_each_pair's_order": {"agree": 1, "disagree": 0}, "mean_difference": -0.08, "mean_absolute_difference_as_percent_of_the_mean_size": 6.0, "mean_absolute_difference_in_changes_between_members_as_percent_of_their_mean_size": 1.7}, "CCSD(T) on a cluster against r²SCAN+rVV10": {"on_each_member's_sign": {"agree": 2, "disagree": 0}, "on_each_pair's_order": {"agree": 1, "disagree": 0}, "mean_difference": -0.12, "mean_absolute_difference_as_percent_of_the_mean_size": 9.1, "mean_absolute_difference_in_changes_between_members_as_percent_of_their_mean_size": 6.6}, "RPBE against r²SCAN+rVV10": {"on_each_member's_sign": {"agree": 2, "disagree": 0}, "on_each_pair's_order": {"agree": 1, "disagree": 0}, "mean_difference": -0.095, "mean_absolute_difference_as_percent_of_the_mean_size": 17.7, "mean_absolute_difference_in_changes_between_members_as_percent_of_their_mean_size": 38.8}}}, {"quantity": "the reaction energy, in eV", "methods_and_checks": ["Plane-wave PAW DFT on slabs in the DFT code, with no zero-point terms. A learned potential proposed the structures, r²SCAN+rVV10 converged them, and any other method is a single point on those. This sort of step missed our check against measurements. Against 4 measured apparent activation energies, of silanes with silica's OH and of water with Al–CH₃, with zero-point terms added, r²SCAN+rVV10 was off by 0.27 eV on average (31% of their mean size), and too low in 2. On the same structures the error was 0.26 eV (30%) in HSE06-D3(BJ), 0.28 eV (33%) in rev-vdW-DF2, 0.48 eV (56%) in RPBE. Of 5 differences over 0.3 eV between those cases, r²SCAN+rVV10 had the right sign in 3, and was off by 0.45 eV (55%) on average. One reference was measured in supercritical CO₂, and one is our slope through two measured rates. No barrier of a metal precursor, or on a nitride, was checked. As a rough test of energies, one molecule's ligand exchanges in r²SCAN+rVV10 released this share of a whole cycle's measured heat, which includes the film's condensation: 72% for Al₂O₃. RPBE has no dispersion term, so can put a state that dispersion binds, as it does a large adsorbed molecule, far too high. The methods' agreement is therefore also counted without it. A value “on a cluster” is a hybrid's on the slab, corrected to the named method on a cluster that is cut from it, and so isn't independent of that hybrid's."], "members": [{"member": "0", "note": "Its own record lists a doubt.", "r²SCAN+rVV10": -0.03, "HSE06-D3(BJ)": -0.16, "rev-vdW-DF2": -0.04, "RPBE": 0.36, "ωB97M-V": -0.08}, {"member": "1", "note": "Its own record lists a doubt. Its step draws two distant sites together, and its energies may be far lower at a closer pair. Its largest rise ends at a product far above its lowest.", "r²SCAN+rVV10": 1.18, "HSE06-D3(BJ)": 1.14, "rev-vdW-DF2": 1.15, "RPBE": 1.13, "ωB97M-V": 1.08}], "agreement": {"margin": 0.03, "all methods but RPBE": {"on_each_member's_sign": {"agree": 1, "disagree": 0, "too_close_to_tell": 1}, "on_each_pair's_order": {"agree": 1, "disagree": 0}}, "all methods": {"on_each_member's_sign": {"agree": 1, "disagree": 1}, "on_each_pair's_order": {"agree": 1, "disagree": 0}}, "HSE06-D3(BJ) against r²SCAN+rVV10": {"on_each_member's_sign": {"agree": 1, "disagree": 0, "too_close_to_tell": 1}, "on_each_pair's_order": {"agree": 1, "disagree": 0}, "mean_difference": -0.085, "mean_absolute_difference_as_percent_of_the_mean_size": 14.0, "mean_absolute_difference_in_changes_between_members_as_percent_of_their_mean_size": 7.4}, "rev-vdW-DF2 against r²SCAN+rVV10": {"on_each_member's_sign": {"agree": 1, "disagree": 0, "too_close_to_tell": 1}, "on_each_pair's_order": {"agree": 1, "disagree": 0}, "mean_difference": -0.02, "mean_absolute_difference_as_percent_of_the_mean_size": 3.3, "mean_absolute_difference_in_changes_between_members_as_percent_of_their_mean_size": 1.7}, "ωB97M-V against r²SCAN+rVV10": {"on_each_member's_sign": {"agree": 1, "disagree": 0, "too_close_to_tell": 1}, "on_each_pair's_order": {"agree": 1, "disagree": 0}, "mean_difference": -0.075, "mean_absolute_difference_as_percent_of_the_mean_size": 12.4, "mean_absolute_difference_in_changes_between_members_as_percent_of_their_mean_size": 4.1}, "RPBE against r²SCAN+rVV10": {"on_each_member's_sign": {"agree": 1, "disagree": 0, "too_close_to_tell": 1}, "on_each_pair's_order": {"agree": 1, "disagree": 0}, "mean_difference": 0.17, "mean_absolute_difference_as_percent_of_the_mean_size": 36.4, "mean_absolute_difference_in_changes_between_members_as_percent_of_their_mean_size": 36.4}}}]}